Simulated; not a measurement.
{"formula": "Te2SeO7", "space_group": "Pmn2_1", "property": "Bader charges", "method": {"name": "r²SCAN+rVV10, with Bader's analysis of the density", "program": "our DFT code", "known_error": "In our tests on over 100 crystals, our DFT code's and VASP's mean charges of an element differed by 0.01 e in the median, and by about 0.3 e at most, in perchlorates, where our DFT code's match a calculation with all the electrons."}, "notes": ["Sites are numbered by element in the order of the structure's list, and are given only where an element's atoms differ by 0.05 e or more.", "A Bader charge is not an oxidation state: in a salt it's usually smaller, and in an alloy it also counts how the atoms share the space.", "Our own script averages the atoms' charges, and gives any maximum of the density on a bond between two like atoms of a non-metal or metalloid to those atoms.", "The values leave out spin–orbit coupling.", "The remaining notes are on the crystal's structure and ground state.", "The gap in r²SCAN+rVV10 is typically 20 to 30% too narrow, by our tests."], "structure": {"cell": {"a": 8.576, "b": 7.372, "c": 4.768}, "sites": [["Te", "4b", 0.2062, 0.1709, 0], ["Se", "2a", 0, 0.4594, 0.4315], ["O", "2a", 0, 0.103, 0.1293], ["O", "2a", 0, 0.3027, 0.6792], ["O", "2a", 0, 0.6649, 0.5562], ["O", "4b", 0.1588, 0.431, 0.2363], ["O", "4b", 0.2146, 0.9166, 0.8469]], "relaxed_in": "r²SCAN+rVV10", "starting_structure": "a calculated one from the Open Quantum Materials Database"}, "values": {"mean_charges_e": {"Te": 2.53, "Se": 2.96, "O": -1.15}, "charges_of_unlike_sites_e": {"O1": -1.2, "O2": -1.13, "O3": -1.07, "O4": -1.1, "O5": -1.21}, "mean_basin_volumes_Å3": {"Te": 16.3, "Se": 8.1, "O": 15.4}}, "ground_state": {"method": "r²SCAN+rVV10", "program": "our DFT code", "energy_above_hull_meV_per_atom": 37, "magnetic_order": "none"}, "run_times": {"this_property": ["Our DFT code, r²SCAN+rVV10 single point with Bader charges (20 atoms, 144 k-points): 15 s on 16 vCPUs (AMD EPYC)."]}}